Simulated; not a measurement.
{"film": "Rh", "face": "Rh(111)", "precursor": "RhCp(CO)2", "co_reactants": ["O2", "CH3OH"], "abbreviations": {"CpH": "cyclopentadiene, C5H6", "Cp": "cyclopentadienyl, C5H5"}, "about": "A calculated cycle of thermal atomic layer deposition (ALD), in growth on one face of the film itself, so it says nothing of nucleation on another material. Its values are calculated, and use a measurement only where they say so. The precursor and the process may never have been tried, and volatility wasn't calculated. * marks an adsorbed species, (g) a gas and (s) a solid. Formulas show which atoms are joined, and no multiple bonds.", "caveat": "In rev-vdW-DF2's tests of this slab with Cl, CO and an adatom, a finer k-mesh than the energies' moved an energy of adsorption by up to 0.01 eV (0.6%), a wider cell (where the site was the same) by 0.04 eV (2.1%), and more held layers by 0.06 eV (3.0%), where the percentages are of those energies' mean size. The clean slab has no moment in rev-vdW-DF2, but r²SCAN+rVV10 has a magnetic state that is 3 meV an atom lower, which isn't used.", "series": ["Thermal ALD on Rh(111) with O2 and then CH3OH, in which the metal's precursor changes", "Thermal ALD on Rh(111) from RhCp(CO)2, in which the co-reactant changes", "Thermal ALD from RhCp(CO)2 and O2 and then CH3OH, in which the film or its face changes"], "conditions": "RhCp(CO)2 at 10 Pa for 2 s, then O2 at 100 Pa for 10 s, then CH3OH at 100 Pa for 10 s, each followed by 5 s in vacuum.", "method": {"slab": "The slab was cut from the crystal at rev-vdW-DF2's lattice (a = 3.811 Å), and is 6.6 Å thick, with its lowest 50% of atoms held.", "dft": "Plane-wave PAW DFT in our DFT code. Each adsorbed fragment and each step was calculated alone on a slab about 11 to 14 Å wide. Learned potentials proposed poses and paths, and rev-vdW-DF2 gave the structures and the adsorbates' harmonic vibrations. r²SCAN+rVV10, optB88-vdW and RPBE are single points on those. optB88-vdW is close kin to rev-vdW-DF2, so their agreement shows little. RPBE has no dispersion, and can leave a molecule unbound on those structures, which acts as a false barrier to its landing, so its kinetics means little for bulky precursors.", "network": "The steps were listed by rule: the loss of each ligand, the scissions of small fragments, chosen transfers of H and of ligands, and the ways to volatile products. A step outside that list may be faster. A metal complex or silane that any of our cycles doses is taken only in the pose in which it lands, even where a step makes it on the face. Some have a form that is lower by 0.2 to about 2 eV, so such a step can be far too slow. A larger ligand breaks down only by the one or two routes that a rough search with the learned potential PET-MAD found easiest, and takes H in one order. That choice matters: for one Ru precursor, adding other cycles' carbon fragments cut the growth 7 to 600 times, and the precursor's own deposition thousands of times.", "rates": "Harmonic transition-state theory, on the adsorbates' own modes less a saddle's lowest, with those under 50 cm⁻¹ raised to that, and ideal gases with their full entropy. There's no tunnelling, and equivalent paths count once. Diffusion and a molecule's landing in its adsorbed state are assumed to have no barrier. An atom joins or leaves a solid, with no barrier, as a bare adatom. On a flat face a lone one usually lies well above the solid, so the last ligand may leave more easily at a real step or island. A metal atom can also do so with one of the face's O, as at a kink, and in a further run with one halogen. Either can give etching, which may or may not be real. Where DFT's layers of a compound film's own elements, or of Al or Zn, gather into islands, atoms also pass straight between those and the solids, which can speed etching as well as growth, though a step's values are a lone adatom's. Other atoms first have to leave theirs.", "simulation": "Our own mean-field rate equations, with 15 sites a nm² and nothing fitted to measurements, ran from the clean face for up to 100 cycles. Residues can go on building up for thousands, so even a growth that isn't marked as still changing may later fall, or stop. By-products never return, one with a metal, Si or B but no C or H leaves no faster than its vapour pressure in that functional allows (where it isn't also a reactant, and the calculated solids and 100 Pa of O2 can make it up; RPBE's is often many powers of ten above the others', and can give false etching), and the face keeps its structure. In a cycle, residues stay on top and block the face, and a solid that their chemical potentials favour is only noted. The precursor was also run by itself, on the steps that all its cycles on this face share, and once more with its metal's carbides, nitrides, oxides and phosphides free to grow and one atomic layer of the film within reach. Any carbon of its own can also become graphite, with no barrier, in a third such run, and in no other. In those three its own O, and its N except on a nitride, are crowded as its other fragments are. No other solid has a surface of its own, so the model can miss the growth of an oxide that ends a real window. The cycles ended sooner only where they repeated exactly, or were very slow to integrate. Any others are marked as still changing if their deposit varied by over 5% plus 0.005 atoms a nm² in the last 30, unless they swing. A swing's mean can depend on the time steps. Bare foreign adatoms that are under 1e-20 a site name no solid, unless the face also holds islands of them, or bare carbon chains.", "crowding": "A fragment's binding weakens as in DFT's layers of it, or of one with the same two or more atoms other than H, and steeply beyond the densest, which a small cell can make too sharp for a large ligand. Any other, and NH3, is raised by the layer's spreading pressure times its van der Waals footprint, and if it's volatile by at most its binding. Any attraction in DFT's layers is left out, unless single atoms gather into islands. A gas with a calculated vapour pressure counts as volatile above 1e-4 Pa, a sharp switch that can itself start or stop the growth. Only this cycle's own layers lend their curves, so another cycle on this face may crowd the same fragment differently. A molecule that may lie on top of the layer takes almost no room, so one that evaporates slowly can pile up past a layer. A metal complex's saddle is raised as its reactants are, and any other by the mean of its two sides. There are no hydrogen bonds between unlike species, so NH3 and H2O are hindered too much. In 5678 of our rev-vdW-DF2 calculations of a fragment or a saddle in a layer of another, made after this rule was chosen, the mean rise was 0.52 eV, and 0.80 eV by this rule, whose mean error was 0.50 eV (77% of the rises' mean size). 40% of those layers were of O, CO, Cl or F, and 75% on pure metals. A full layer can jam, since a step's products need their whole size in it, which can give a false lack of growth. Growth can be very sensitive to those sizes: making one residue 7% smaller cut one cycle's a hundredfold, and giving fragments that differ only in H their own sizes, in place of one, moved some onsets by over 200 K, in several functionals alike. The model also assumes that H crowds only H, that bare metal atoms crowd only each other, that a co-reactant's own O, N, halogen, Si, B, Al or Zn species crowd only each other (but for O beside a halide or oxide precursor), and that all the rest crowd each other. In DFT's layers those groups do crowd each other. The assumption stands in for a real layer's defects and for reactions on top of it, so the groups' amounts can add up to more than a real face holds. One further run has a single group. Where a layer was calculated in two cells, and its lone fragment binds more strongly in the wider one than in the narrower, that gain counts as part of the crowding here, also for the fragments that take its curve, and so isn't in the printed steps."}, "checks_against_measurements": ["This model missed our pass mark against published processes (70% of each outcome right, and temperatures within 50 K, better than guessing their median and 75% in order). So did an earlier version, whose cases guided its changes. It ran at its own doses, on flat faces, and is fitted to no case, but wasn't built blind to any. Growth counted, self-limited or not, at any temperature that the paper tried, unless one foreign solid stayed favoured. The figures are rev-vdW-DF2's. Its new cases are too few for a pass. Of 6 processes that grew the metal, it grew it in 3, but all of those are just old cases with one more dose. In 6 that grew an oxide or a nitride, it grew no metal, but nothing else either. For 7 precursors, its temperatures of decomposition were a mean 219 K from the published ones (42% of the absolute temperature; +162 K with its sign), or 120 K (23%; +40 K) if their carbon can become graphite, against 85 K for guessing their median. Many of the published ones are only upper bounds, and one is disputed. On the old cases, which are no test of the changes, it grew the metal in 19 of the 24 that did (RPBE in 4, and rev-vdW-DF2 in 2 if every adsorbate crowds every other), and wrongly in 3 of the 11 that didn't. It was off by 78 K (16%; +58 K) in 18 lowest reported temperatures of growth, against 47 K for guessing, and by 267 K (50%; +255 K) in 8 of decomposition, or 126 K (24%; +37 K) with graphite, against 86 K. Temperatures outside 50 to 650 °C count as those ends, and without graphite 9 of the 15 precursors didn't decompose below 650 °C. Most of the processes that grew the metal burn the ligands of Ru, Rh or Ir, and none confirms the model's growth from a chloride, or of a silicide or an aluminide.", "Against the tabulated enthalpies of 26 whole reactions of 12 precursors (halides, carbonyls and RuO₄), for each molecule of precursor, the mean absolute error was 1.57 eV (47% of the mean size) in rev-vdW-DF2, 1.59 (47%) in r²SCAN+rVV10, 1.94 (57%) in optB88-vdW and 1.76 (52%) in RPBE. Every one was too far uphill in every method, so the methods' spread doesn't show this error. VASP repeated three of them in all but RPBE, and was a further 0.05 to 0.36 eV uphill (2% to 13% of the error). In rev-vdW-DF2, 93 differences between them of over 0.3 eV (5.1 on average) were 15% off, and 95% had the right sign. So rev-vdW-DF2 missed our pass mark (0.5 eV and 15%). For 3 that burn two precursors' ligands, the mean absolute error was 5.53 eV (8.9% of the mean size) in rev-vdW-DF2, 4.46 (7.1%) in r²SCAN+rVV10, 5.67 (9.1%) in optB88-vdW and 4.88 (7.8%) in RPBE. So rev-vdW-DF2 missed our pass mark (the same).", "Against 15 barriers of small molecules on Ru, Rh, Ir and NiAl, derived from measurements (three are those of functionals that match molecular beams, one of them RPBE), the mean absolute error was 0.41 eV (46% of the mean size) in rev-vdW-DF2, 0.50 (55%) in r²SCAN+rVV10, 0.35 (39%) in optB88-vdW and 0.16 (18%) in RPBE. On average rev-vdW-DF2 put the 7 from the gas 0.56 eV (77%) too low, the 5 splittings on the surface 0.29 eV (31%) too low and the 3 recombinations 0.28 eV (22%) too high. In rev-vdW-DF2, 29 differences between them of over 0.2 eV (0.87 on average) were 58% off, and 86% had the right sign. So rev-vdW-DF2 missed our pass mark (0.2 eV and 25%, with differences under 50% off and 85% right in sign). RPBE met it. Trends between faces are barely tested. No measured case had a halogen, a precursor or a large ligand, or was on Mo or a silicide.", "Against 9 binding energies of H, O and small molecules on Ru, Rh and Ir, derived from measurements, the mean absolute error was 0.33 eV (29% of the mean size) in rev-vdW-DF2, 0.49 (43%) in r²SCAN+rVV10, 0.33 (29%) in optB88-vdW and 0.29 (25%) in RPBE. In rev-vdW-DF2, all of them were too strong. RPBE's error is mostly that of NH₃ and two alkanes, which it binds too weakly or not at all. In rev-vdW-DF2, 7 differences between them of over 0.2 eV (0.61 on average) were 25% off, and 100% had the right sign. So rev-vdW-DF2 missed our pass mark (0.2 eV and 25%, with differences under 50% off and 85% right in sign). Trends between faces are barely tested. No measured case had a halogen, a precursor or a large ligand, or was on Mo or a compound."], "this_network": {"fragments": 79, "steps": {"with a saddle": 139, "with an estimated top": 4, "left out for want of a value": 1}, "layers": 12, "left_out": ["CH2* + O* → CH* + OH*"]}, "how_steps_are_given": "Each functional's list is the reaction energy and the barrier (electronic, in eV), and log10 of the rate constant per second at 200, 300 and 400 °C. All are for the bare face, and count from reactants that lie apart, so crowding changes them. A rate is the constant times each reactant's coverage, and a landing's is for one site at its dose's pressure. The bonds and the prefactor are rev-vdW-DF2's, and the prefactor goes with the electronic barrier at 300 °C. The lists of fastest steps rank only scissions, chosen transfers and desorption, and not additions or most other reverse steps, which may be faster.", "cycle": {"simulation": "rev-vdW-DF2's at 275 °C", "outcome": "self-limited growth", "its last cycle's balance for each Rh atom, to two figures, without traces but with side reactions, which an endless supply of gas can make huge": "RhCp(CO)2(g) + 4.4 CH3OH(g) + 3.5 O2(g) → Rh(s) + 0.52 CpH(g) + 3.4 CO2(g) + 5.4 CO(g) + 8.5 H2(g) + 1.1 H2O(g)", "route": "One closed route along that cycle's net flows, for one unit of Rh. Others run beside it, so its net reaction needn't be the balance. On balance this route takes up no CH3OH.", "net": {"reaction": "RhCp(CO)2(g) + 5 O2(g) → Rh(s) + 5 CO2(g) + 2 CO(g) + 5/2 H2(g)", "electronic energy, and free energy at 200, 300 and 400 °C with each gas at 1 bar, in eV": {"rev-vdW-DF2": [-18.99, -21.31, -21.71, -22.13], "r²SCAN+rVV10": [-18.52, -20.84, -21.24, -21.65], "optB88-vdW": [-19.2, -21.52, -21.92, -22.33], "RPBE": [-18.67, -20.99, -21.39, -21.8]}, "agreement": "The functionals agree on the sign at 300 °C, where they differ by up to 0.68 eV, or 3% of its mean size.", "by_other_methods": {"about": "Enthalpy at 298 K, partly from measurement. The gases and the solid's free atoms are in each method, in Gaussians, with rev-vdW-DF2's vibrations. The atoms condense by their elements' measured enthalpies of sublimation (CRC Handbook, 2000), and a compound forms from its elements in rev-vdW-DF2. It has no spin–orbit coupling, whose lowering of a heavy atom would put deposition further downhill. No rate or simulation uses it. Against the tabulated enthalpies of 12 reductions of gaseous halides and oxides by H₂, the mean absolute error was 0.46 eV (20% of the mean size) in ωB97M-V, 0.55 (23%) in ωB97M(2) and 0.35 (15%) in CCSD(T). So ωB97M-V missed our pass mark (0.5 eV and 15%). On the 26 reactions by which the slabs' methods were checked, the mean absolute error was 0.72 eV (21% of the mean size) in ωB97M-V, 0.85 (25%) in ωB97M(2) and 0.32 (9.4%) in CCSD(T). On the 3 that burn ligands, the mean absolute error was 1.68 eV (2.7% of the mean size) in ωB97M-V, 1.68 (2.7%) in ωB97M(2) and 0.32 (2.1%) in CCSD(T) (on the 1 that gave a value). No scored case had Rh or Ir.", "enthalpy_at_25_°C_eV": {"CCSD(T)": -20.89, "ωB97M-V": -20.94, "ωB97M(2)": -20.41}}}, "doses": [{"dose": "RhCp(CO)2", "sum": "RhCp(CO)2(g) → Rh(s) + CCHCHCHC* + 2 CO(g) + H2(g)", "steps": [{"step": "RhCp(CO)2(g) → RhCp(CO)2*", "rev-vdW-DF2": [-3.17, 0.0, 3.7, 3.7, 3.7], "r²SCAN+rVV10": [-3.64, 0.0, 3.7, 3.7, 3.7], "optB88-vdW": [-3.18, 0.0, 3.7, 3.7, 3.7], "RPBE": [-1.42, 0.0, 3.7, 3.7, 3.7]}, {"step": "RhCp(CO)2* → RhCp(CO)* + CO*", "rev-vdW-DF2": [-0.6, 0.05, 12.2, 12.3, 12.4], "r²SCAN+rVV10": [-0.75, 0.04, 12.3, 12.4, 12.5], "optB88-vdW": [-0.46, 0.05, 12.2, 12.3, 12.4], "RPBE": [-0.03, 0.03, 12.4, 12.5, 12.5], "bonds_at_the_saddle": "Rh–C 2.53 Å", "log10_prefactor": 12.8}, {"step": "RhCp(CO)* → Rh(Cp)* + CO*", "rev-vdW-DF2": [0.0, 0.23, 10.4, 11.0, 11.4], "r²SCAN+rVV10": [0.11, 0.31, 9.5, 10.3, 10.8], "optB88-vdW": [-0.04, 0.14, 11.4, 11.8, 12.1], "RPBE": [-0.66, 0.0, 13.0, 13.1, 13.1], "bonds_at_the_saddle": "Rh–C 2.68 Å", "log10_prefactor": 13.0}, {"step": "Rh(Cp)* → Rh* + (Cp)*", "note": "Its top is the highest of several saddles.", "rev-vdW-DF2": [0.07, 0.71, 4.7, 5.9, 6.7], "r²SCAN+rVV10": [0.01, 0.66, 5.2, 6.3, 7.1], "optB88-vdW": [0.13, 0.76, 4.1, 5.4, 6.3], "RPBE": [0.69, 1.3, -1.6, 0.7, 2.3], "bonds_at_the_saddle": "Rh–C 2.08 Å", "log10_prefactor": 12.1}, {"step": "(Cp)* → CHCHCHCHCH*", "rev-vdW-DF2": [0.36, 1.14, 1.6, 3.6, 5.0], "r²SCAN+rVV10": [0.31, 1.17, 1.3, 3.3, 4.8], "optB88-vdW": [0.44, 1.2, 0.9, 3.0, 4.5], "RPBE": [0.47, 1.23, 0.6, 2.8, 4.3], "bonds_at_the_saddle": "C–C 1.99 Å", "log10_prefactor": 13.6}, {"step": "CHCHCHCHCH* → CHCHCHCHC* + H*", "rev-vdW-DF2": [-0.25, 0.33, 10.6, 11.1, 11.4], "r²SCAN+rVV10": [-0.31, 0.31, 10.8, 11.2, 11.5], "optB88-vdW": [-0.2, 0.38, 10.0, 10.6, 11.0], "RPBE": [-0.22, 0.37, 10.2, 10.7, 11.1], "bonds_at_the_saddle": "C–H 1.57 Å", "log10_prefactor": 13.9}, {"step": "CHCHCHCHC* → CCHCHCHC* + H*", "rev-vdW-DF2": [-0.23, 0.39, 10.6, 11.1, 11.6], "r²SCAN+rVV10": [-0.3, 0.35, 11.0, 11.5, 11.9], "optB88-vdW": [-0.21, 0.42, 10.2, 10.8, 11.3], "RPBE": [-0.27, 0.37, 10.8, 11.3, 11.7], "bonds_at_the_saddle": "C–H 1.50 Å", "log10_prefactor": 14.5}, {"step": "CO* → CO(g)", "times": "2", "rev-vdW-DF2": [2.1, 2.1, -5.7, -1.9, 0.7], "r²SCAN+rVV10": [2.3, 2.3, -7.8, -3.7, -0.8], "optB88-vdW": [2.0, 2.0, -4.6, -1.0, 1.5], "RPBE": [1.58, 1.58, -0.2, 2.7, 4.6], "log10_prefactor": 16.6}, {"step": "2 H* → H2*, with no saddle by assumption", "note": "Many starts of H2* fell apart as they relaxed on the learned potential PET-MAD, so the simulation lets it split and rejoin with no saddle, beside any path that has one. DFT didn't test that.", "reaction_energy_eV": {"rev-vdW-DF2": 0.57, "r²SCAN+rVV10": 0.62, "optB88-vdW": 0.53, "RPBE": 0.53}}, {"step": "H2* → H2(g)", "rev-vdW-DF2": [0.47, 0.47, 9.4, 10.2, 10.7], "r²SCAN+rVV10": [0.65, 0.65, 7.4, 8.6, 9.3], "optB88-vdW": [0.39, 0.39, 10.3, 10.9, 11.3], "RPBE": [0.22, 0.22, 12.0, 12.3, 12.6], "log10_prefactor": 14.3}, {"step": "Rh* → Rh(s)", "reaction_energy_eV": {"rev-vdW-DF2": -1.55, "r²SCAN+rVV10": -1.62, "optB88-vdW": -1.47, "RPBE": -1.36}}]}, {"dose": "O2", "sum": "CCHCHCHC* + 5 O2(g) → 5 CO2(g) + 3/2 H2(g)", "steps": [{"step": "O2(g) → O2*", "times": "5", "rev-vdW-DF2": [-1.7, 0.0, 5.2, 5.1, 5.1], "r²SCAN+rVV10": [-1.71, 0.0, 5.2, 5.1, 5.1], "optB88-vdW": [-1.73, 0.0, 5.2, 5.1, 5.1], "RPBE": [-0.92, 0.0, 5.2, 5.1, 5.1]}, {"step": "O2* → 2 O*", "times": "5", "rev-vdW-DF2": [-2.72, 0.09, 12.3, 12.4, 12.5], "r²SCAN+rVV10": [-2.93, 0.15, 11.6, 11.9, 12.0], "optB88-vdW": [-2.72, 0.08, 12.4, 12.5, 12.6], "RPBE": [-2.58, 0.11, 12.0, 12.2, 12.3], "bonds_at_the_saddle": "O–O 1.65 Å", "log10_prefactor": 13.2}, {"step": "CCHCHCHC* + O* → CCHCHCHCO*", "rev-vdW-DF2": [0.28, 1.66, -4.6, -1.5, 0.6], "r²SCAN+rVV10": [0.32, 1.81, -6.2, -2.8, -0.5], "optB88-vdW": [0.32, 1.68, -4.8, -1.7, 0.5], "RPBE": [0.29, 1.7, -5.0, -1.9, 0.4], "bonds_at_the_saddle": "C–O 1.89 Å", "log10_prefactor": 13.1}, {"step": "CCHCHCHCO* → CHCHCHC* + CO*", "rev-vdW-DF2": [-0.66, 0.7, 6.7, 8.0, 8.8], "r²SCAN+rVV10": [-0.68, 0.77, 6.0, 7.3, 8.3], "optB88-vdW": [-0.6, 0.71, 6.6, 7.9, 8.8], "RPBE": [-0.77, 0.53, 8.6, 9.5, 10.1], "bonds_at_the_saddle": "C–C 1.82 Å", "log10_prefactor": 14.1}, {"step": "CHCHCHC* → CCHCHC* + H*", "rev-vdW-DF2": [-0.25, 0.33, 10.8, 11.2, 11.5], "r²SCAN+rVV10": [-0.31, 0.3, 11.0, 11.4, 11.7], "optB88-vdW": [-0.21, 0.38, 10.2, 10.7, 11.1], "RPBE": [-0.23, 0.36, 10.4, 10.9, 11.3], "bonds_at_the_saddle": "C–H 1.57 Å", "log10_prefactor": 14.1}, {"step": "CCHCHC* + O* → CCHCHCO*", "rev-vdW-DF2": [0.0, 1.73, -4.7, -1.5, 0.8], "r²SCAN+rVV10": [0.07, 1.94, -6.9, -3.3, -0.8], "optB88-vdW": [-0.02, 1.65, -3.8, -0.8, 1.4], "RPBE": [-0.1, 1.61, -3.4, -0.4, 1.7], "bonds_at_the_saddle": "C–O 1.89 Å", "log10_prefactor": 13.8}, {"step": "CCHCHCO* → CHCHC* + CO*", "rev-vdW-DF2": [-0.43, 0.87, 4.9, 6.5, 7.6], "r²SCAN+rVV10": [-0.47, 0.92, 4.3, 6.0, 7.2], "optB88-vdW": [-0.42, 0.87, 4.9, 6.5, 7.6], "RPBE": [-0.56, 0.68, 6.9, 8.1, 9.0], "bonds_at_the_saddle": "C–C 1.80 Å", "log10_prefactor": 14.1}, {"step": "CHCHC* → CCHC* + H*", "rev-vdW-DF2": [0.23, 0.75, 6.4, 7.6, 8.4], "r²SCAN+rVV10": [0.19, 0.75, 6.4, 7.6, 8.4], "optB88-vdW": [0.32, 0.84, 5.5, 6.8, 7.8], "RPBE": [0.29, 0.81, 5.8, 7.1, 8.0], "bonds_at_the_saddle": "C–H 1.63 Å", "log10_prefactor": 14.2}, {"step": "CCHC* → CHC* + C*", "rev-vdW-DF2": [-0.02, 1.13, 2.1, 4.2, 5.6], "r²SCAN+rVV10": [-0.18, 1.13, 2.2, 4.2, 5.6], "optB88-vdW": [0.04, 1.13, 2.2, 4.2, 5.6], "RPBE": [0.07, 1.18, 1.6, 3.7, 5.2], "bonds_at_the_saddle": "C–C 2.15 Å", "log10_prefactor": 14.1}, {"step": "CHC* → CH* + C*", "rev-vdW-DF2": [-0.45, 0.87, 3.6, 5.2, 6.3], "r²SCAN+rVV10": [-0.57, 0.85, 3.9, 5.4, 6.5], "optB88-vdW": [-0.45, 0.86, 3.7, 5.2, 6.3], "RPBE": [-0.42, 0.87, 3.6, 5.1, 6.3], "bonds_at_the_saddle": "C–C 2.29 Å", "log10_prefactor": 12.8}, {"step": "CH* + O* → HCO*", "rev-vdW-DF2": [0.4, 1.68, -4.6, -1.5, 0.7], "r²SCAN+rVV10": [0.52, 1.84, -6.3, -2.9, -0.4], "optB88-vdW": [0.36, 1.69, -4.6, -1.5, 0.7], "RPBE": [0.28, 1.66, -4.4, -1.3, 0.9], "bonds_at_the_saddle": "C–O 1.81 Å", "log10_prefactor": 13.3}, {"step": "HCO* → CO* + H*", "rev-vdW-DF2": [-1.08, 0.34, 10.3, 10.8, 11.2], "r²SCAN+rVV10": [-1.15, 0.31, 10.7, 11.2, 11.5], "optB88-vdW": [-1.01, 0.39, 9.8, 10.4, 10.9], "RPBE": [-1.15, 0.35, 10.2, 10.8, 11.2], "bonds_at_the_saddle": "C–H 1.19 Å", "log10_prefactor": 13.9}, {"step": "C* + O* → CO*", "times": "2", "rev-vdW-DF2": [-0.96, 1.84, -6.1, -2.7, -0.3], "r²SCAN+rVV10": [-0.79, 2.03, -8.2, -4.4, -1.8], "optB88-vdW": [-1.0, 1.84, -6.1, -2.7, -0.3], "RPBE": [-1.24, 1.8, -5.7, -2.4, 0.0], "bonds_at_the_saddle": "C–O 1.86 Å", "log10_prefactor": 13.5}, {"step": "CO* + O* → CO2*", "times": "5", "rev-vdW-DF2": [0.95, 1.43, -2.1, 0.6, 2.5], "r²SCAN+rVV10": [1.12, 1.54, -3.2, -0.3, 1.7], "optB88-vdW": [0.86, 1.39, -1.6, 1.0, 2.9], "RPBE": [0.38, 1.36, -1.2, 1.3, 3.1], "bonds_at_the_saddle": "O–C 1.78 Å", "log10_prefactor": 13.2}, {"step": "CO2* → CO2(g)", "times": "5", "rev-vdW-DF2": [0.17, 0.17, 12.3, 12.4, 12.5], "r²SCAN+rVV10": [0.27, 0.27, 11.3, 11.6, 11.8], "optB88-vdW": [0.23, 0.23, 11.7, 11.9, 12.1], "RPBE": [-0.11, 0.0, 13.0, 13.1, 13.1], "log10_prefactor": 14.0}, {"step": "2 H* → H2*, with no saddle by assumption", "times": "3/2", "values": "as above"}, {"step": "H2* → H2(g)", "times": "3/2", "values": "as above"}]}]}, "competing_reactions": {"fastest_steps_of_each_reactant_and_ligand": {"RhCp(CO)2*": [{"step": "RhCp(CO)2* → RhCp(CO)* + CO*", "values": "as above"}, {"step": "RhCp(CO)2* → Rh(cyclo[CCHCHCHCH])(CO)2* + H*", "rev-vdW-DF2": [-0.88, 0.53, 8.7, 9.4, 9.8], "r²SCAN+rVV10": [-1.12, 0.44, 9.7, 10.2, 10.5], "optB88-vdW": [-0.66, 0.75, 6.4, 7.4, 8.2], "RPBE": [-0.12, 1.17, 2.0, 3.8, 5.1], "bonds_at_the_saddle": "C–H 1.58 Å", "log10_prefactor": 14.0}, {"step": "RhCp(CO)2* → Rh(CO)2* + (Cp)*", "note": "Its top is the highest of several saddles.", "rev-vdW-DF2": [-0.84, 0.44, 8.4, 9.1, 9.6], "r²SCAN+rVV10": [-1.05, 0.42, 8.6, 9.3, 9.8], "optB88-vdW": [-0.68, 0.44, 8.4, 9.2, 9.7], "RPBE": [-0.24, 0.63, 6.4, 7.5, 8.2], "bonds_at_the_saddle": "Rh–C 2.20 Å", "log10_prefactor": 13.0}, {"step": "RhCp(CO)2* → RhCp(CO)2(g)", "rev-vdW-DF2": [3.17, 3.17, -15.2, -9.4, -5.4], "r²SCAN+rVV10": [3.64, 3.64, -20.1, -13.5, -8.9], "optB88-vdW": [3.18, 3.18, -15.2, -9.4, -5.4], "RPBE": [1.42, 1.42, 3.6, 6.1, 7.8], "log10_prefactor": 18.5}], "O2*": [{"step": "O2* → 2 O*", "values": "as above"}, {"step": "O2* → O2(g)", "rev-vdW-DF2": [1.7, 1.7, -1.0, 2.1, 4.2], "r²SCAN+rVV10": [1.71, 1.71, -1.1, 2.0, 4.1], "optB88-vdW": [1.73, 1.73, -1.3, 1.8, 3.9], "RPBE": [0.92, 0.92, 7.3, 8.9, 10.0], "log10_prefactor": 17.0}], "CH3OH*": [{"step": "CH3OH* → CH3OH(g)", "rev-vdW-DF2": [0.66, 0.66, 9.6, 10.7, 11.4], "r²SCAN+rVV10": [0.82, 0.82, 7.9, 9.2, 10.1], "optB88-vdW": [0.7, 0.7, 9.2, 10.3, 11.1], "RPBE": [0.03, 0.03, 13.0, 13.1, 13.1], "log10_prefactor": 16.5}, {"step": "CH3OH* → CH2OH* + H*", "rev-vdW-DF2": [-0.13, 0.68, 6.4, 7.4, 8.1], "r²SCAN+rVV10": [-0.22, 0.65, 6.8, 7.7, 8.4], "optB88-vdW": [-0.04, 0.79, 5.2, 6.4, 7.3], "RPBE": [0.12, 0.89, 4.1, 5.5, 6.5], "bonds_at_the_saddle": "C–H 1.47 Å", "log10_prefactor": 13.4}, {"step": "CH3OH* → CH3O* + H*", "rev-vdW-DF2": [-0.2, 0.81, 6.1, 7.2, 8.0], "r²SCAN+rVV10": [-0.3, 0.86, 5.6, 6.8, 7.7], "optB88-vdW": [-0.15, 0.85, 5.7, 6.9, 7.8], "RPBE": [0.04, 0.93, 4.8, 6.1, 7.1], "bonds_at_the_saddle": "O–H 1.56 Å", "log10_prefactor": 14.3}], "(Cp)*": [{"step": "(Cp)* → cyclo[CCHCHCHCH]* + H*", "rev-vdW-DF2": [0.69, 1.13, 2.8, 4.7, 6.0], "r²SCAN+rVV10": [0.66, 1.16, 2.6, 4.5, 5.9], "optB88-vdW": [0.74, 1.19, 2.3, 4.2, 5.6], "RPBE": [0.74, 1.19, 2.3, 4.2, 5.6], "bonds_at_the_saddle": "C–H 1.71 Å", "log10_prefactor": 14.7}, {"step": "(Cp)* → CHCHCHCHCH*", "values": "as above"}, {"step": "(Cp)* + O* → cyclo[CCHCHCHCH]* + OH*", "rev-vdW-DF2": [0.98, 1.73, -3.6, -0.7, 1.5], "r²SCAN+rVV10": [0.95, 1.82, -4.6, -1.4, 0.8], "optB88-vdW": [1.0, 1.76, -4.0, -0.9, 1.2], "RPBE": [1.04, 1.77, -4.0, -1.0, 1.2], "bonds_at_the_saddle": "C–H 1.57 Å, H–O 1.13 Å", "log10_prefactor": 14.6}], "CO*": [{"step": "CO* → CO(g)", "values": "as above"}, {"step": "CO* → C* + O*", "rev-vdW-DF2": [0.96, 2.8, -16.9, -11.8, -8.2], "r²SCAN+rVV10": [0.79, 2.83, -17.2, -12.1, -8.4], "optB88-vdW": [1.0, 2.84, -17.4, -12.2, -8.5], "RPBE": [1.24, 3.04, -19.5, -13.9, -10.0], "bonds_at_the_saddle": "C–O 1.86 Å", "log10_prefactor": 12.8}]}, "the_precursor_alone": {"about": "One dose and purge of the precursor on the clean face at 400 °C, in rev-vdW-DF2's simulation.", "gases_given_off_less_taken_up_per_nm2": {"CO(g)": 8.8, "RhCp(CO)2(g)": -4.4, "H2(g)": 3.8, "CpH(g)": 0.42, "C2H2(g)": 0.018}, "left_on_each_nm2": {"CCHCHCHC*": 3.7, "CCHCHC*": 0.29}, "one_of_its_routes": "RhCp(CO)2(g) → Rh(s) + CCHCHCHC* + 2 CO(g) + H2(g)", "steps": [{"step": "RhCp(CO)2(g) → RhCp(CO)2*", "values": "as above"}, {"step": "RhCp(CO)2* → RhCp(CO)* + CO*", "values": "as above"}, {"step": "RhCp(CO)* → Rh(Cp)* + CO*", "values": "as above"}, {"step": "Rh(Cp)* → Rh* + (Cp)*", "values": "as above"}, {"step": "(Cp)* → cyclo[CCHCHCHCH]* + H*", "values": "as above"}, {"step": "cyclo[CCHCHCHCH]* → CHCHCHCHC*", "rev-vdW-DF2": [-0.57, 0.85, 4.3, 5.8, 6.9], "r²SCAN+rVV10": [-0.67, 0.87, 4.1, 5.6, 6.7], "optB88-vdW": [-0.51, 0.9, 3.8, 5.4, 6.5], "RPBE": [-0.5, 0.89, 3.9, 5.4, 6.6], "bonds_at_the_saddle": "C–C 1.98 Å", "log10_prefactor": 13.3}, {"step": "CHCHCHCHC* → CCHCHCHC* + H*", "values": "as above"}, {"step": "CO* → CO(g)", "times": "2", "values": "as above"}, {"step": "2 H* → H2*, with no saddle by assumption", "values": "as above"}, {"step": "H2* → H2(g)", "values": "as above"}, {"step": "Rh* → Rh(s)", "values": "as above"}]}, "by_thermodynamics": {"about": "Each reactant's most favourable overall reaction by itself or with the film, whatever its rate, among the calculated solids and this network's gases, by rev-vdW-DF2's free energy at 300 °C.", "RhCp(CO)2": {"reaction": "RhCp(CO)2(g) → Rh(s) + 19/4 C(s) + CO2(g) + 5/4 CH4(g)", "electronic energy, and free energy at 200, 300 and 400 °C with each gas at 1 bar, in eV": {"rev-vdW-DF2": [-3.49, -3.92, -4.01, -4.08], "r²SCAN+rVV10": [-3.61, -4.04, -4.12, -4.2], "optB88-vdW": [-3.52, -3.95, -4.04, -4.11], "RPBE": [-2.49, -2.91, -3.0, -3.07]}, "agreement": "The functionals agree on the sign at 300 °C, where they differ by up to 1.12 eV, or 30% of its mean size."}, "O2": {"reaction": "Rh(s) + O2(g) → RhO2(s)", "electronic energy, and free energy at 200, 300 and 400 °C with each gas at 1 bar, in eV": {"rev-vdW-DF2": [-2.83, -1.84, -1.65, -1.45], "r²SCAN+rVV10": [-3.03, -2.04, -1.85, -1.66], "optB88-vdW": [-3.05, -2.07, -1.87, -1.68], "RPBE": [-1.83, -0.85, -0.65, -0.46]}, "agreement": "The functionals agree on the sign at 300 °C, where they differ by up to 1.22 eV, or 81% of its mean size."}, "CH3OH": {"reaction": "CH3OH(g) → 1/4 CO2(g) + 3/4 CH4(g) + 1/2 H2O(g)", "electronic energy, and free energy at 200, 300 and 400 °C with each gas at 1 bar, in eV": {"rev-vdW-DF2": [-0.68, -0.99, -1.04, -1.09], "r²SCAN+rVV10": [-0.7, -1.01, -1.06, -1.11], "optB88-vdW": [-0.68, -0.99, -1.04, -1.1], "RPBE": [-0.78, -1.09, -1.15, -1.2]}, "agreement": "The functionals agree on the sign at 300 °C, where they differ by up to 0.11 eV, or 10% of its mean size."}}, "decomposition_in_the_gas": {"method": "Single points in Gaussian bases in our DFT code, on PBE0-D3(BJ) structures, for the single steps that a search with the learned potential OrbMol-v2 found likeliest. Saddles have transition-state theory's rates, and bonds that break without one a ceiling, from rejoining at every collision. The rates are for 10 Pa of the vapour in 100 Pa of N2, and are forward ones alone, so less is lost where the products rejoin. Surfaces, chains and routes of several steps aren't counted, and can be far faster. Against 5 measured rates of silanes' and aluminium alkyls' eliminations at high pressure, the rates were off by a mean factor of 18.1 in ωB97M-V, 19.8 in PBE0-D3(BJ) and 86.0 in r²SCAN-D4. As free-energy barriers, in ωB97M-V, 8 differences between them of over 0.2 eV (0.68 on average) were 29% off, and 100% had the right sign. So ωB97M-V missed our pass mark (tenfold, with differences under 50% off and 85% right in sign). No transition metal's rate was checked, nor the slowing at low pressure. These rates aren't in the simulation.", "RhCp(CO)2": {"fastest_at_400_°C": "RhCp(CO)2 → RhCp(CO) + CO", "log10 of a ceiling on the calculated channels' forward rate per second at 200, 300 and 400 °C": {"ωB97M-V": [-5.1, -1.1, 1.8], "PBE0-D3(BJ)": [-8.3, -3.7, -0.5], "r²SCAN-D4": [-9.8, -5.0, -1.6], "ωB97M(2)": [-7.9, -3.4, -0.2], "CCSD(T)": [-7.0, -2.6, 0.5]}}, "O2": {"fastest_at_400_°C": "O2 → 2 O", "log10 of a ceiling on the calculated channels' forward rate per second at 200, 300 and 400 °C": {"ωB97M-V": [-48.3, -38.7, -32.0], "PBE0-D3(BJ)": [-49.1, -39.4, -32.5], "r²SCAN-D4": [-51.4, -41.2, -34.1], "ωB97M(2)": [-47.9, -38.4, -31.7], "CCSD(T)": [-45.8, -36.6, -30.2]}}, "CH3OH": {"fastest_at_400_°C": "CH3OH → CH3 + OH", "log10 of a ceiling on the calculated channels' forward rate per second at 200, 300 and 400 °C": {"ωB97M-V": [-27.2, -20.1, -15.0], "PBE0-D3(BJ)": [-26.3, -19.3, -14.4], "r²SCAN-D4": [-24.5, -17.9, -13.2], "ωB97M(2)": [-27.5, -20.3, -15.2], "CCSD(T)": [-26.8, -19.7, -14.8]}}}}, "simulated_growth": {"about": "Simulated every 25 °C. Growth is the metal's atoms a nm² in the last cycle, and counts from 0.15. It's unlimited, as in chemical vapour deposition, if it's over 30 or if a dose of the precursor by itself still deposits over a quarter as much after 200 to 1,900 s of it, on the shared steps, which lack any traps or routes that this cycle's add. That deposit may then still be changing, by tenfold or more. What one reactant deposits otherwise is named at about that share, and etching is a net loss of the metal. Such rates assume an endless supply of gas. Self-limited growth needn't be saturated, since the cycle may clear the residues that stop a reactant by itself. A window is where growth is self-limited, the metal's share of the deposit is within 9 at.% of the film's, the precursor doesn't go on depositing with its residues, and no foreign solid is named. One is named only if it's favoured at the end of every dose (in unlimited growth, of the precursor's), among the elements and the incomplete set of compounds, nearly all binary, that were calculated. The face also has to hold over one atom a nm² of each of its foreign elements, even if only in whole ligands, so a solid may be favoured within a window too. Of several, the one that gains most for each of its atoms is named, though another may be more stable. Wherever growth passed those tests as self-limited, up to five cycles were also run with the precursor's dose 100 times as long, and likewise with that of any co-reactant with Al or Zn. The precursor's part of a deposit is its metal, and that co-reactant's is all the rest. Unless that part was then under 4.5 atoms a nm², or under 7.5 times the usual growth, whole runs followed with the dose 10 and 100 times as long, and one that swings gives its mean. A rise from one length to the next is steep if each usual dose's length adds over 0.15 atoms a nm², and over a quarter of the usual growth. Growth doesn't count as self-limited where that part passes 45 atoms a nm² (80 for the precursor on a metal, with a co-reactant of Si or B, or with one of Al or Zn where the precursor alone deposits under 0.15) with or after a steep rise, even if it then levels off. Where the hundredfold dose gave under 45, but over 13.5 and over 22.5 times the usual growth, a dose 1,000 times as long was run too, which counts only if its own rise is steep. All those runs start from the clean face, which a longer dose can poison sooner, so a rise can be missed. The amounts are given up to 400 °C, and not for the further runs. All four functionals put every checked deposition from a halide, a carbonyl or RuO4 too far uphill, by about half of its enthalpy's mean size, so a lack of growth, or etching, may be false even where they agree.", "doubt": "Its outcome depends on steps whose tops weren't found. The precursor's carbon has no sink in the model's main runs, so any that stays shuts the face, and limits the growth by assumption. A lack of deposition by the precursor alone, or a window's upper end, is therefore no sign that it's stable. In the other limit, if its carbon can also become graphite with no barrier, which may be too easy, the precursor alone first goes on depositing at 400 °C in rev-vdW-DF2. Only bare C atoms and chains become graphite, so any other fragments can jam the face, and delay that by over 100 K. RhO2 leaves as fast as its vapour pressure in the model allows at 350 to 400 °C in RPBE. That rate is an upper bound, and the pressure can be several powers of ten off, so any etching, onset or end of growth there is unsure.", "rev-vdW-DF2": {"outcomes": {"50 to 75 °C": "no growth of Rh, with solid C favoured", "100 °C": "self-limited growth, with solid C favoured", "125 to 650 °C": "self-limited growth"}, "°C": [100, 150, 200, 250, 300, 350, 400], "Rh in a cycle": [0.67, 2.7, 10, 9.1, 7.5, 5.7, 4.4], "Rh from the precursor alone, with no sink for its carbon": [0.02, 0, 0, 0, 0, 0, 0], "Rh from the precursor alone, if its residues can form solids, and its carbon graphite, with no barrier": [0.02, 0, 0, 0, 0, 0.008, 0.45], "still_changing_in_the_last_cycle": "75 °C", "earlier_cycles_that_did_grow_where_the_last_doesn't,_if_ten_or_more": {"50 °C": 18, "75 °C": 10}, "C left in broken ligands by its first dose": [4.9, 9.7, 20, 20, 20, 20, 20], "at_75_°C_where_the_cycles_give_no_growth": {"left_on_each_nm2": {"O*": 8.0, "CHCHC*": 2.8, "CCHC*": 1.4, "CCHCHC*": 0.86}, "most_limiting_step": "CHCHC* → CHC* + CH*, in the dose and purge of O2. Its barrier on the bare face is 1.14 eV. Made ten times faster both ways, it raises the growth a few cycles later from 0.073 to 0.11, the most of 39 tried that pile up no residue. Over the last 20 of 200 more cycles the mean growth is 0.15 with that haste, and 0.066 without."}}, "r²SCAN+rVV10": {"outcomes": {"50 °C": "no growth of Rh, with solid Rh2O3 favoured", "75 to 125 °C": "no growth of Rh, with solid C favoured", "150 to 200 °C": "self-limited growth, with solid C favoured", "225 to 650 °C": "self-limited growth"}, "°C": [100, 150, 200, 250, 300, 350, 400], "Rh in a cycle": [0, 0.42, 2.9, 10, 9.4, 8.3, 6.3], "Rh from the precursor alone, with no sink for its carbon": [0, 0.028, 0, 0, 0, 0, 0], "Rh from the precursor alone, if its residues can form solids, and its carbon graphite, with no barrier": [0, 0.028, 0, 0, 0, 0, 0.37], "earlier_cycles_that_did_grow_where_the_last_doesn't,_if_ten_or_more": {"50 °C": 52, "75 °C": 15, "100 °C": 10}, "C left in broken ligands by its first dose": [4.1, 7.7, 10, 20, 20, 20, 20], "at_125_°C_where_the_cycles_give_no_growth": {"left_on_each_nm2": {"O*": 7.8, "CCHCHC*": 4.2, "H*": 2.6, "CO*": 0.25}, "most_limiting_step": "CCHCHC* + O* → CCHCHCO*, in the dose and purge of O2. Its barrier on the bare face is 1.94 eV. Made ten times faster both ways, it raises the growth a few cycles later from 0.046 to 0.27, the most of 41 tried that pile up no residue. Over the last 20 of 200 more cycles the mean growth is 0.3 with that haste, and 0.046 without."}}, "optB88-vdW": {"outcomes": {"50 to 75 °C": "no growth of Rh, with solid C favoured", "100 °C": "self-limited growth, with solid C favoured", "125 to 650 °C": "self-limited growth"}, "°C": [100, 150, 200, 250, 300, 350, 400], "Rh in a cycle": [1.4, 7.1, 11, 8.8, 7.0, 5.5, 4.2], "Rh from the precursor alone, with no sink for its carbon": [0.024, 0, 0, 0, 0, 0, 0], "Rh from the precursor alone, if its residues can form solids, and its carbon graphite, with no barrier": [0.024, 0, 0, 0, 0, 0.0084, 0.31], "earlier_cycles_that_did_grow_where_the_last_doesn't,_if_ten_or_more": {"75 °C": 10}, "C left in broken ligands by its first dose": [1.4, 14, 20, 20, 20, 20, 20], "at_75_°C_where_the_cycles_give_no_growth": {"left_on_each_nm2": {"O*": 8.0, "CHCHC*": 4.2, "CCHC*": 0.99, "H*": 0.09}, "most_limiting_step": "CHCHC* → CHC* + CH*, in the dose and purge of O2. Its barrier on the bare face is 1.17 eV. Made ten times faster both ways, it raises the growth a few cycles later from 0.082 to 0.22, the most of 35 tried that pile up no residue. Over the last 20 of 200 more cycles the mean growth is 0.27 with that haste, and 0.081 without."}}, "RPBE": {"outcomes": {"50 to 175 °C": "no growth of Rh, with solid C favoured", "200 °C": "self-limited growth, with solid C favoured", "225 to 425 °C": "self-limited growth", "450 to 650 °C": "etching"}, "°C": [100, 150, 200, 250, 300, 350, 400], "Rh in a cycle": [0, 0, 1.4, 3.5, 3.9, 4.1, 2.8], "Rh from the precursor alone, with no sink for its carbon": [0.016, 0.0086, 0, 0, 0, 0, 0], "Rh from the precursor alone, if its residues can form solids, and its carbon graphite, with no barrier": [0.016, 0.0086, 0, 0, 0.029, 0.75, 3.8], "C left in broken ligands by its first dose": [1.0, 8.2, 11, 13, 13, 13, 13], "at_175_°C_where_the_cycles_give_no_growth": {"left_on_each_nm2": {"O*": 8.3, "RhO(Cp)*": 3.1}, "most_limiting_step": "The face is still slowly filling with C and O, of which the doses remove less than they bring."}}, "rev-vdW-DF2, if every adsorbate crowds every other": {"50 to 75 °C": "no growth of Rh, with solid RhO2 favoured", "100 to 300 °C": "no growth of Rh, with solid C favoured", "325 to 375 °C": "self-limited growth, with solid C favoured", "400 to 650 °C": "self-limited growth"}}, "one_simulated_cycle": {"about": "Cycle 3 of rev-vdW-DF2's simulation at 275 °C, on each nm². Only the largest amounts are given.", "doses": [{"dose": "RhCp(CO)2", "gases_given_off_less_taken_up": {"CO(g)": 22, "RhCp(CO)2(g)": -8.3, "CpH(g)": 4.3, "H2(g)": 1.8}, "left_after_its_purge": {"CCHCHCHC*": 4.0}}, {"dose": "O2", "gases_given_off_less_taken_up": {"O2(g)": -29, "CO2(g)": 20, "H2O(g)": 4.3, "H2(g)": 1.7}, "left_after_its_purge": {"O*": 13}}, {"dose": "CH3OH", "gases_given_off_less_taken_up": {"H2(g)": 68, "CH3OH(g)": -36, "CO(g)": 22, "CO2(g)": 8.3, "H2O(g)": 5.0, "HCHO(g)": 0.022}, "left_after_its_purge": {"CO*": 5.5}}]}, "simulated_window_up_to_400_°C": {"rev-vdW-DF2": "125 to 400 °C", "r²SCAN+rVV10": "225 to 400 °C", "optB88-vdW": "125 to 400 °C", "RPBE": "225 to 400 °C", "agreement": "All have one, and share 225 to 400 °C.", "rev-vdW-DF2, if every adsorbate crowds every other": "400 °C", "rev-vdW-DF2, if the steps whose tops weren't found have no barrier": "150 to 400 °C", "what the precursor's own deposition leaves of each window if its carbon can also become graphite with no barrier": {"rev-vdW-DF2": "125 to 400 °C", "r²SCAN+rVV10": "225 to 400 °C", "optB88-vdW": "125 to 400 °C", "RPBE": "225 to 350 °C"}, "caveat": "Within rev-vdW-DF2's window, a long dose of the precursor by itself favours solid C. It might go on decomposing on that solid, which the model can't show, so a real window may end far lower.", "solids_within_a_cycle": "At 275 °C rev-vdW-DF2 favours solid C after RhCp(CO)2, by 0.97 eV an atom; and RhO2 after O2, by 0.39 eV an atom; and C after CH3OH, by 0.21 eV an atom. The model keeps such atoms on top, for another dose to remove, so a real film may be less pure, or that solid.", "self-limited growth, without the window's other conditions": {"rev-vdW-DF2": "100 to 400 °C", "r²SCAN+rVV10": "150 to 400 °C", "optB88-vdW": "100 to 400 °C", "RPBE": "200 to 400 °C"}}}